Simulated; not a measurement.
{"formula": "FePt", "space_group": "P4/mmm", "property": "dilute substitutional solute", "of": {"solute": "Mn"}, "method": {"name": "r²SCAN supercell, relaxed in a fixed cell and corrected for its strain", "program": "dft", "known_error": "In pure non-magnetic metals, plain r²SCAN missed 22 measured heats of solution by 0.13 eV on average and up to 0.5, 32 changes of volume by 0.6 Å³ and up to 3.8, with transition metals' the worst, and 18 bindings with a vacancy by 0.07 eV and up to 0.2, and all three heats at saturation were 0.3 to 0.7 eV too high; no compound was checked; no magnet was checked in this functional."}, "notes": ["One atom of Mn took the place of one of Fe or Pt in a ferromagnetic supercell of 64 atoms that repeats every 10.7 Å, and the atoms were relaxed in the fixed cell. Each of two unlike sites was calculated.", "No site between the atoms was calculated. Each relaxation kept its starting symmetry, so a lower form with less would have been missed. Zero-point motion and the entropy of vibrations are left out.", "The values leave out spin–orbit coupling.", "The remaining notes are on the crystal's structure and ground state.", "r²SCAN can give a metal moments that are too large, or that the real one lacks, and can choose the wrong order."], "structure": {"cell": {"a": 2.732, "c": 3.726}, "sites": [["Fe", "1a", 0, 0, 0], ["Pt", "1d", 0.5, 0.5, 0.5]], "relaxed_in": "r²SCAN", "starting_structure": "a measured one from the Crystallography Open Database"}, "values": {"replaces": "Fe", "heat_of_solution_from_its_element_eV": -1.04, "chemical_potential_of_the_replaced_atom_for_that_heat_from_its_element_eV": -0.43, "heat_of_solution_at_saturation_eV": 0.23, "change_of_volume_Å3_per_solute_atom": 1.5, "solute_moment_μB": -4.0}, "ground_state": {"method": "r²SCAN", "program": "dft", "energy_above_hull_meV_per_atom": 0, "magnetic_order": "ferromagnetic"}, "notes_on_the_results": {"notes": ["Its heat of solution on Fe is −1.04 eV, counted from antiferromagnetic δ-Mn (space group Im-3m, lower in r²SCAN than its usual form), so dissolving it gives off heat. That is for the growth of the host that favours the solute most, with a chemical potential, counted from the element at 0 K, of −0.43 eV for Fe, in equilibrium with solid Fe₃Pt₅ from Alexandria. It would be −0.01 eV on Pt, in the growth that favours each. So those differences aren't site preferences. In a growth in which the host is poorest in Fe, the Mn prefers the site of Fe to that of Pt by 1.39 eV. In a growth in which the host is poorest in Pt, the Mn prefers the site of Fe to that of Pt by 0.68 eV. At saturation the heat on Fe is 0.23 eV, with chemical potentials, counted from the elements at 0 K, of −0.91 eV for Mn and −0.07 eV for Fe, in equilibrium with solid MnPt from the Materials Project. The higher that is, the less dissolves.", "Relaxing moves the nearest atoms: 8 Pt by 0.02 Å inwards on average; 4 Fe by 0.09 Å outwards on average. By the cell's stress and the host's bulk modulus, each atom of Mn would swell the crystal by 1.5 Å³, or 11% of a mean atom's volume. The Mn has a moment of 3.95 μB, against the host's. It changes the crystal's net moment by −7.92 μB."]}, "run_times": {"this_property": ["Choice of a supercell: 3 s on 16 vCPUs (Intel Xeon).", "r²SCAN single point, 3 runs (2 atoms, 6,144 k-points, spin-polarised): 12 to 16 s each on 4 vCPUs (AMD EPYC), summing to 43 s.", "r²SCAN single point, 7 runs (64 atoms, spin-polarised): from 38 s (16 k-points) to 4.7 min (192 k-points) on 16 vCPUs (AMD EPYC), summing to 13 min.", "r²SCAN relaxation in a fixed cell, 4 runs (64 atoms, 16 k-points, spin-polarised): from 60 s (4 steps) to 1.7 min (5 steps) on 16 vCPUs (AMD EPYC), summing to 5.5 min.", "Together these used 5.0 vCPU-hours.", "Its runs, timed or not, include those on the perfect crystal, but not any shared ones behind its elements' energies and its competing phases."]}}